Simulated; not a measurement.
{"title": "First ligand exchange, on hydroxylated monoclinic HfO₂(001), with 7.6 bridging OH per nm²: Hf(NEtMe)₄ binds at O–H and loses NEtMe as HNEtMe", "sort": "first ligand exchange", "process": "Steps of this sort occur in a precursor's half-cycle of atomic layer deposition. These molecules and this surface are one of many combinations that were calculated for comparison, and need not be a working process.", "equation": "O–H* + Hf(NEtMe)₄ → O–Hf(NEtMe)₃* + HNEtMe", "notation": "A star marks what is bound to the surface. NEtMe is ethylmethylamido.", "surface": "hydroxylated monoclinic HfO₂(001), with 7.6 bridging OH per nm²", "molecules": ["Hf(NEtMe)₄, tetrakis(ethylmethylamido)hafnium (TEMAH)", "HNEtMe, ethylmethylamine"], "series": [{"series": "on several surfaces: Hf(NEtMe)₄ binds at X–H and loses NEtMe as HNEtMe", "what_changes": "the surface", "here": "hydroxylated monoclinic HfO₂(001), with 7.6 bridging OH per nm²"}, {"series": "on hydroxylated monoclinic HfO₂(001), with 7.6 bridging OH per nm²: HfL₄ binds at O–H and loses L as HL", "what_changes": "the ligand L", "here": "NEtMe"}, {"series": "on hydroxylated monoclinic HfO₂(001), with 7.6 bridging OH per nm²: Hf(NEtMe)₄ loses one NEtMe after another, the first as it arrives from the gas", "what_changes": "the number of ligands already lost", "here": 0}], "method": {"slab": "The slab was cut from the bulk crystal, with 4 trilayers, of which the lowest is held. Water was split on it, at places that were sought with the learned potential PET-MAD and ranked in r²SCAN+rVV10. Its back has the same ending, which is held too. The cell has r²SCAN+rVV10's own lattice constants. For this record DFT relaxed all but the 36 held atoms of the slab's 120 (Hf₃₂H₁₆O₇₂), in a periodic cell of 10.18 by 10.37 Å at 90° (1.06 nm²) that is 32.5 Å high.", "dft": "Plane-wave PAW DFT in our DFT code, with a cutoff of 540 eV (around which the plane waves fade out), the Γ point alone, Gaussian smearing of 0.01 eV and a dipole correction. Each gas is one molecule in a box, at the same cutoff. Structures were converged on r²SCAN+rVV10's own forces, to 0.03 eV/Å unless a doubt says otherwise, by our optimiser, in which a learned potential only chooses the next point. Each energy is then a single point with a search for lower electronic states, magnetic ones included. The values in HSE06-D3(BJ), rev-vdW-DF2, RPBE and ωB97M-V are such single points on r²SCAN+rVV10's structures, and not those methods' own minima or saddles. RPBE has no dispersion term, so can put a state that dispersion binds, as it does a large adsorbed molecule, far too high.", "search": "Paths were searched with the potential PET-MAD (PET-MAD-S 1.6, learned from r²SCAN without spin), with D3(BJ) added. From 28 choices of reacting atoms it relaxed 285 poses with the bonds half made, tried to climb from 35 of them to saddles, and drove the bonds from 20 other starts, and found 26 paths, repeats included. The choices were of these sorts: at an OH bonded to two Hf, with that group's own hydrogen; at an OH bonded to two Hf, with the proton of a neighbour, an OH bonded to two Hf; at an O atom bonded to two Hf, with the proton of a neighbour, an OH bonded to two Hf; at an OH bonded to two Hf, with that group's own hydrogen, from a start that also touches an OH bonded to two Hf; at an OH bonded to two Hf, with that group's own hydrogen, from a start that also touches an O atom bonded to two Hf. A second learned potential made 192 further searches for saddles and relaxed 200 poses of the adsorbed gas. The path that is given began as the second potential's proposal. 5 of the lowest paths were then tried in DFT. The record gives one that runs downhill from the gas if there is one, and otherwise the lowest, preferring those without side reactions. A lower path, or another reaction altogether, may exist. Any barrier between the gas and the path's start wasn't searched for in DFT.", "warnings": "The optimiser's points go through the program's interface for dynamics, which can warn of a trajectory's energy whenever the search jumps to an unrelated structure. A real change of electronic state at a given structure shows against its single point, and is then listed as a doubt."}, "known_errors": ["This sort of step missed our check against measurements. Against 4 measured apparent activation energies, of silanes with silica's OH and of water with Al–CH₃, with zero-point terms added, r²SCAN+rVV10 was off by 0.27 eV on average (31% of their mean size), and too low in 2. On the same structures the error was 0.26 eV (30%) in HSE06-D3(BJ), 0.28 eV (33%) in rev-vdW-DF2, 0.48 eV (56%) in RPBE. Of 5 differences over 0.3 eV between those cases, r²SCAN+rVV10 had the right sign in 3, and was off by 0.45 eV (55%) on average. One reference was measured in supercritical CO₂, and one is our slope through two measured rates. No barrier of a metal precursor, or on a nitride, was checked. As a rough test of energies, one molecule's ligand exchanges in r²SCAN+rVV10 released this share of a whole cycle's measured heat, which includes the film's condensation: 72% for Al₂O₃.", "In 97 random steps of this kind, searched with one potential, a second search with twice the tries found a path more than 0.1 eV lower, or one with no barrier, in 16, where barriers averaged 0.9 eV. Three slower ones hadn't ended, and neither search can find a mechanism that wasn't among its routes.", "On our structures, mostly of non-metals, VASP's single points repeated 133 of r²SCAN+rVV10's barriers to 0.008 eV on average (1% of their mean size), and 159 reaction energies to 0.012 eV (1%). A finer k-mesh moved such values by under 0.01 eV on average (under 1%), and by 0.17 eV at most.", "Energies are electronic ones, extrapolated to no smearing, with no zero-point, thermal or entropy terms and no spin–orbit coupling. They hold for this slab and coverage, and the slab's size wasn't varied for this case."], "doubts": ["Some of these results are doubtful; see the notes after them."], "reacting_bonds": {"site_and_mechanism": "at an O atom bonded to two Hf, with the proton of a neighbour, an OH bonded to two Hf", "bonds_to_form": ["H112–N124", "Hf121–O106"], "bonds_to_break": ["O104–H112"], "bonds_free_to_break_or_stay": ["Hf121–N124"]}, "outcome": "No barrier was found along this path. DFT followed it downhill to the reacted state. It starts 0.28 eV below the reactants apart, with the gas's nearest atom 2.4 Å from one of the surface's. The gas can also stay whole, as the adsorbed complex, and the barrier from that is unknown. The path's largest rise is from the path's end to the products apart.", "values": [{"quantity": "barrier from the path's start to its end", "definition": "No saddle was found, in r²SCAN+rVV10. The other methods didn't test that.", "eV": {"r²SCAN+rVV10": 0.0}}, {"quantity": "largest rise", "definition": "Each method's own largest rise from one state to a later one, between the reactants and the products, among the states that it calculated, but for the adsorbed complex. In r²SCAN+rVV10 it's from the path's end to the products apart.", "eV": {"r²SCAN+rVV10": 0.76, "HSE06-D3(BJ)": 0.61, "rev-vdW-DF2": 0.49, "RPBE": 1.3, "ωB97M-V": 0.87}, "agreement": "The slab's 4 methods with dispersion span 0.38 eV, or 50% of r²SCAN+rVV10's value."}, {"quantity": "adsorption energy", "definition": "The energy of the adsorbed complex less that of the reactants apart. It's negative where the gas binds, before it reacts. Only places near the reacting sites were searched.", "eV": {"r²SCAN+rVV10": -2.4, "HSE06-D3(BJ)": -2.51, "rev-vdW-DF2": -1.78, "RPBE": 1.8, "ωB97M-V": -2.67}, "agreement": "The slab's 4 methods with dispersion agree on the sign, and span 0.89 eV, or 37% of r²SCAN+rVV10's value. RPBE, without dispersion, has the opposite sign to r²SCAN+rVV10."}, {"quantity": "reaction energy", "definition": "The energy of the products apart less that of the reactants apart. It's negative where the step releases energy. The surface after was relaxed from this path's end, and may not be in its lowest form.", "eV": {"r²SCAN+rVV10": -2.0, "HSE06-D3(BJ)": -2.22, "rev-vdW-DF2": -1.69, "RPBE": -0.13, "ωB97M-V": -2.16}, "agreement": "The slab's 4 methods with dispersion agree on the sign, and span 0.53 eV, or 27% of r²SCAN+rVV10's value. RPBE, without dispersion, has the same sign as r²SCAN+rVV10."}, {"quantity": "reaction energy to the lowest product found", "definition": "The same equation's energy, to the lowest product of a separate search over sites and conformers, which a learned potential proposed and DFT relaxed. No path to that product was calculated. This case's series take this value. Its route or site, before it relaxed: at an OH bonded to two Hf, with that group's own hydrogen. In it O101 is bonded to Hf95, Hf121 and Hf99; Hf121 is bonded to N160, N136, O101, N148, O116 and O105.", "eV": {"r²SCAN+rVV10": -2.85, "HSE06-D3(BJ)": -3.0, "rev-vdW-DF2": -2.35, "RPBE": -0.18, "ωB97M-V": -3.16}, "agreement": "The slab's 4 methods with dispersion agree on the sign, and span 0.81 eV, or 28% of r²SCAN+rVV10's value. RPBE, without dispersion, has the same sign as r²SCAN+rVV10."}, {"quantity": "reaction energy before anything leaves", "definition": "The energy of the path's end less that of the reactants apart.", "eV": {"r²SCAN+rVV10": -2.76, "HSE06-D3(BJ)": -2.82, "rev-vdW-DF2": -2.18, "RPBE": 1.3, "ωB97M-V": -3.03}, "agreement": "The slab's 4 methods with dispersion agree on the sign, and span 0.85 eV, or 31% of r²SCAN+rVV10's value. RPBE, without dispersion, has the opposite sign to r²SCAN+rVV10."}, {"quantity": "desorption energy of what leaves", "definition": "The energy of the products apart less that of the path's end. It includes the surface's relaxation afterwards, and no barrier to it was searched for.", "eV": {"r²SCAN+rVV10": 0.76, "HSE06-D3(BJ)": 0.61, "rev-vdW-DF2": 0.49, "RPBE": -1.43, "ωB97M-V": 0.87}, "agreement": "The slab's 4 methods with dispersion agree on the sign, and span 0.38 eV, or 50% of r²SCAN+rVV10's value. RPBE, without dispersion, has the opposite sign to r²SCAN+rVV10."}], "notes": ["DFT's first path had no barrier, and ended on the surface, before anything left, at -2.76 eV from the reactants apart in r²SCAN+rVV10. It then tried the proposed paths whose products the potential put lower. That gave a path whose saddles and end reach -2.68 eV, and whose last energy, with any further reactions, is -1.89 eV. It was less sound or not clearly better, so this record gives the first. The first's last energy is -2.00 eV."], "states": {"about": "All of these are r²SCAN+rVV10's, unless a key names another method. An atom's number is its place in the cell, and a bonded neighbour is any atom within about 1.3 times the sum of the covalent radii, which at a saddle can be a mere contact. Energies count from the surface before the step, with any arriving gas far away. Stiff vibrations are the harmonic ones above 1300 cm⁻¹, of the atoms around the reacting bonds alone. A slab's gap and edges are those of the whole thin slab at its k-points, surface states and underside included, so they aren't the material's own. Where a molecule has no bound empty level, its LUMO is a state of its box. The dipole is the whole cell's, and is positive where its positive end is on top.", "in_order": [{"state": "the surface before the step", "is": "a minimum", "lengths_Å": {"O104–H112": 0.98}, "stiff_vibrations_per_cm": [3484], "bonded_neighbours_Å": {"O104": "H112 0.98, Hf100 2.15, Hf96 2.18", "O106": "Hf99 1.96, Hf94 2.01", "H112": "O104 0.98"}, "bader_charges_e": {"O104": -1.33, "O106": -1.28, "H112": 0.62}, "gap_eV": {"r²SCAN+rVV10": 4.83, "HSE06-D3(BJ)": 5.98}, "band_edges_from_the_vacuum_eV": {"r²SCAN+rVV10": {"highest_filled": -7.09, "lowest_empty": -2.26}, "HSE06-D3(BJ)": {"highest_filled": -7.83, "lowest_empty": -1.85}}, "dipole_e_Å": -0.01}, {"state": "the arriving gas", "is": "a molecule of HfC₁₂H₃₂N₄", "lengths_Å": {"Hf121–N124": 2.04}, "bonded_neighbours_Å": {"Hf121": "N136 2.03, N124 2.04, N160 2.05, N148 2.05", "N124": "C125 1.45, C123 1.45, Hf121 2.04"}, "bader_charges_e": {"Hf121": 2.41, "N124": -1.27}, "homo_lumo_gap_eV": {"r²SCAN+rVV10": 4.32, "HSE06-D3(BJ)": 4.78}}, {"state": "the adsorbed complex", "is": "a minimum off the path, the lowest that was found with the gas whole, which may lie at another site", "energy_eV": -2.4, "lengths_Å": {"Hf121–N124": 2.09, "Hf121–O106": 2.19, "N160–Hf99": 2.37}, "bonded_neighbours_Å": {"Hf99": "O90 2.05, O106 2.06, O101 2.12, O88 2.14, O115 2.20, O81 2.27, N160 2.37", "O106": "Hf99 2.06, Hf94 2.07, Hf121 2.19", "Hf121": "N124 2.09, N136 2.10, N148 2.13, N160 2.25, O106 2.19, O115 2.53", "N124": "C125 1.45, C123 1.46, Hf121 2.09", "N160": "C161 1.48, C159 1.49, Hf121 2.25, Hf99 2.37"}, "bader_charges_e": {"Hf99": 2.7, "O106": -1.34, "Hf121": 2.54, "N124": -1.26, "N160": -1.25, "sum over the atoms from the gas": 0.11}, "gap_eV": {"r²SCAN+rVV10": 2.8, "HSE06-D3(BJ)": 3.75}, "dipole_e_Å": 0.28, "other_bonds_since_the_reactants": "Hf99–N160 and O115–Hf121 formed"}, {"state": "the path's start", "is": "no minimum, but the point from which DFT's free relaxation began, as the potential's search placed it", "energy_eV": -0.28, "lengths_Å": {"H112–N124": 3.89, "Hf121–O106": 4.46, "O104–H112": 0.98, "Hf121–N124": 2.06}}, {"state": "the path's end", "is": "a minimum", "energy_eV": -2.76, "lengths_Å": {"H112–N124": 1.05, "Hf121–O106": 2.13, "O104–H112": 1.66, "Hf121–N124": 2.33}, "bonded_neighbours_Å": {"O104": "Hf96 1.99, Hf100 2.02", "O106": "Hf99 2.07, Hf94 2.10, Hf121 2.13", "H112": "N124 1.05", "Hf121": "N136 2.11, N160 2.11, N148 2.15, N124 2.33, O106 2.13, O115 2.48", "N124": "H112 1.05, C125 1.48, C123 1.49, Hf121 2.33"}, "bader_charges_e": {"O104": -1.31, "O106": -1.34, "H112": 0.47, "Hf121": 2.55, "N124": -1.18}, "gap_eV": {"r²SCAN+rVV10": 3.39, "HSE06-D3(BJ)": 4.37}, "dipole_e_Å": 0.57, "other_bonds_since_the_reactants": "Hf99–N148 and O115–Hf121 formed"}, {"state": "the surface after the step", "is": "a minimum", "lengths_Å": {"Hf121–O106": 2.07}, "bonded_neighbours_Å": {"O104": "Hf96 1.98, Hf100 2.02", "O106": "Hf99 2.03, Hf121 2.07, Hf94 2.10", "Hf121": "N136 2.05, N148 2.05, N160 2.07, O106 2.07, O115 2.29"}, "bader_charges_e": {"O104": -1.32, "O106": -1.33, "Hf121": 2.52}, "gap_eV": {"r²SCAN+rVV10": 2.97, "HSE06-D3(BJ)": 3.95}, "band_edges_from_the_vacuum_eV": {"r²SCAN+rVV10": {"highest_filled": -4.66, "lowest_empty": -1.69}, "HSE06-D3(BJ)": {"highest_filled": -5.26, "lowest_empty": -1.31}}, "dipole_e_Å": 0.34, "other_bonds_since_the_reactants": "O115–Hf121 formed"}, {"state": "the leaving gas", "is": "a molecule of C₃H₉N", "lengths_Å": {"H112–N124": 1.01}, "bonded_neighbours_Å": {"H112": "N124 1.01", "N124": "H112 1.01, C125 1.45, C123 1.45"}, "bader_charges_e": {"H112": 0.33, "N124": -1.03}, "homo_lumo_gap_eV": {"r²SCAN+rVV10": 5.15, "HSE06-D3(BJ)": 5.59}}]}, "structures": {"about": "Positions in Å of the reacting groups and the atoms that hold them, with the vacuum along +z. The slab is periodic in its plane, so two bonded atoms may be printed a cell apart. The minima and saddles are r²SCAN+rVV10's.", "the path's start": "Hf94 1.68 7.95 15.56; Hf96 1.68 2.76 15.56; Hf99 3.74 5.41 15.82; Hf100 -1.34 5.40 15.81; O104 0.47 4.38 16.37; O106 2.40 6.49 16.74; H112 1.07 4.94 16.89; O115 2.90 3.86 17.02; Hf121 2.49 6.01 21.18; C122 0.78 2.72 22.21; C123 0.82 3.30 20.80; N124 0.91 4.76 20.78; C125 -0.37 5.37 21.13; H126 1.66 3.06 22.78; H127 -0.11 3.06 22.75; H128 0.76 1.63 22.22; H129 -0.08 2.98 20.25; H130 1.67 2.88 20.25; H131 -0.29 6.46 21.16; H132 -1.15 5.13 20.39; H133 -0.75 5.04 22.11; C134 4.83 6.35 24.44; C135 3.93 5.23 23.90; N136 2.78 5.72 23.17; C137 1.66 6.06 24.03; H138 4.27 7.04 25.07; H139 5.26 6.92 23.61; H140 5.65 5.94 25.03; H141 4.53 4.59 23.25; H142 3.60 4.60 24.74; H143 1.26 5.17 24.55; H144 0.84 6.49 23.45; H145 1.93 6.80 24.79; C146 4.38 3.23 20.79; C147 5.22 4.49 20.67; N148 4.42 5.69 20.56; C149 5.28 6.86 20.42; H150 3.84 3.02 19.86; H151 3.64 3.32 21.59; H152 5.00 2.37 21.03; H153 5.88 4.57 21.55; H154 5.90 4.40 19.80; H155 4.70 7.74 20.14; H156 6.05 6.70 19.65; H157 5.82 7.08 21.35; C158 3.40 10.12 21.47; C159 2.74 8.88 22.06; N160 2.04 8.02 21.10; C161 0.82 8.65 20.64; H162 3.85 10.71 22.28; H163 2.68 10.77 20.96; H164 4.18 9.86 20.75; H165 2.04 9.19 22.86; H166 3.51 8.28 22.56; H167 0.98 9.69 20.35; H168 0.04 8.67 21.43; H169 0.41 8.13 19.77", "the path's end": "Hf94 1.67 7.97 15.49; Hf96 1.58 2.88 15.57; Hf99 3.80 5.46 15.94; Hf100 -1.28 5.35 15.74; O104 0.36 4.29 16.26; O106 2.26 6.50 16.86; H112 0.49 4.45 17.91; O115 2.81 4.01 17.25; Hf121 2.49 5.86 18.87; C122 0.82 2.77 20.80; C123 0.72 3.05 19.32; N124 0.60 4.49 18.95; C125 -0.66 5.06 19.48; H126 1.72 3.20 21.22; H127 -0.05 3.15 21.36; H128 0.85 1.69 20.95; H129 -0.16 2.54 18.91; H130 1.59 2.65 18.80; H131 -0.91 5.98 18.94; H132 -1.49 4.36 19.32; H133 -0.58 5.28 20.54; C134 4.80 5.84 22.48; C135 3.91 4.83 21.75; N136 2.90 5.42 20.89; C137 1.81 5.90 21.75; H138 4.22 6.51 23.11; H139 5.36 6.45 21.76; H140 5.52 5.33 23.12; H141 4.55 4.16 21.18; H142 3.42 4.20 22.51; H143 1.33 5.07 22.28; H144 1.05 6.43 21.18; H145 2.17 6.61 22.51; C146 5.19 3.40 18.94; C147 5.53 4.88 18.90; N148 4.55 5.80 18.27; C149 5.06 7.16 18.53; H150 5.18 2.94 17.95; H151 4.23 3.19 19.42; H152 5.96 2.87 19.51; H153 5.70 5.22 19.92; H154 6.49 4.99 18.39; H155 4.55 7.90 17.91; H156 6.13 7.21 18.30; H157 4.95 7.44 19.59; C158 3.07 9.99 20.00; C159 2.51 8.64 20.46; N160 1.95 7.83 19.37; C161 0.60 8.28 19.06; H162 3.34 10.60 20.87; H163 2.35 10.56 19.41; H164 3.97 9.85 19.39; H165 1.73 8.82 21.22; H166 3.30 8.07 20.95; H167 0.54 9.34 18.82; H168 -0.10 8.09 19.90; H169 0.21 7.74 18.18"}, "notes_on_the_results": {"doubts": ["In the adsorbed complex the molecule comes within 2.4 Å of its periodic image, so the values are those of a crowded layer.", "This path's product lies 0.8 eV above the lowest that was found in r²SCAN+rVV10, so the rise to it is this path's alone, and the step's may be far lower."]}, "run_times": ["search for the step's paths with the learned potential PET-MAD and D3(BJ) (169 atoms): 13,571 s on 16 vCPUs (AMD EPYC).", "first guesses at the step's saddles with the learned potential PET-MAD and D3(BJ) (169 atoms): 1,088 s on 16 vCPUs (AMD EPYC).", "searches for saddles and their ends with a learned potential, and not DFT, 3 runs (169 atoms): 30 to 431 s each on one shared H100.", "turning groups about their bonds, with no energies: 6 s on 4 vCPUs (AMD EPYC).", "relaxations with a learned potential, and not DFT, 2 runs (156 to 169 atoms): 43 to 45 s each on one shared H100.", "checks of the proposed structures with the learned potential PET-MAD and D3(BJ), 2 runs (169 atoms): 128 to 800 s each on 8 vCPUs (AMD EPYC, Intel Xeon).", "r²SCAN+rVV10 relaxation in our DFT code, with the learned potential PET-MAD choosing the steps, 11 runs (120 to 169 atoms): 52 to 382 s each on 16 vCPUs (AMD EPYC, Intel Xeon).", "r²SCAN+rVV10 single point in our DFT code, with a search for lower electronic states, 15 runs (120 to 169 atoms): 115 to 224 s each on 16 vCPUs (AMD EPYC).", "r²SCAN+rVV10 relaxation of a molecule in our DFT code, with the learned potential PET-MAD choosing the steps (49 atoms): 60 s on 16 vCPUs (AMD EPYC).", "r²SCAN+rVV10 single point of a molecule in our DFT code, with a search for lower electronic states (49 atoms): 68 s on 16 vCPUs (AMD EPYC).", "r²SCAN+rVV10 search for saddles and their ends in our DFT code, with the learned potential PET-MAD choosing the steps, 2 runs (169 atoms): 892 to 2,596 s each on 16 vCPUs (AMD EPYC).", "search for the lowest product with the learned potential PET-MAD and D3(BJ) (169 atoms): 1,598 s on 16 vCPUs (Intel Xeon).", "r²SCAN+rVV10 relaxation of a molecule in our DFT code, with the learned potential PET-MAD choosing the steps, 3 runs (13 atoms): 34 to 47 s each on 8 vCPUs (AMD EPYC).", "r²SCAN+rVV10 single point of a molecule in our DFT code, with a search for lower electronic states, 3 runs (13 atoms): 31 to 43 s each on 8 vCPUs (AMD EPYC).", "rev-vdW-DF2 single point in our DFT code, with a search for lower electronic states, 2 runs (120 to 156 atoms): 69 to 90 s each on 16 vCPUs (AMD EPYC).", "RPBE single point in our DFT code, with a search for lower electronic states, 2 runs (120 to 156 atoms): 59 to 77 s each on 16 vCPUs (AMD EPYC).", "HSE06-D3(BJ) single point in our DFT code, with a search for lower electronic states, 2 runs (120 to 156 atoms): 19 to 22 s each on one H200.", "ωB97M-V single point in our DFT code, with a search for lower electronic states, 2 runs (120 to 156 atoms): 46 to 53 s each on one H200.", "rev-vdW-DF2 single point of a molecule in our DFT code, with a search for lower electronic states (49 atoms): 34 s on 16 vCPUs (AMD EPYC).", "RPBE single point of a molecule in our DFT code, with a search for lower electronic states (49 atoms): 22 s on 16 vCPUs (AMD EPYC).", "HSE06-D3(BJ) single point of a molecule in our DFT code, with a search for lower electronic states (49 atoms): 12 s on one H200.", "ωB97M-V single point of a molecule in our DFT code, with a search for lower electronic states (49 atoms): 25 s on one H200.", "rev-vdW-DF2 single point of a molecule in our DFT code, with a search for lower electronic states, 2 runs (13 atoms): 29 to 39 s each on 8 vCPUs (AMD EPYC).", "RPBE single point of a molecule in our DFT code, with a search for lower electronic states, 2 runs (13 atoms): 15 to 20 s each on 8 vCPUs (AMD EPYC).", "HSE06-D3(BJ) single point of a molecule in our DFT code, with a search for lower electronic states, 2 runs (13 atoms): 33 to 38 s each on 8 vCPUs (AMD EPYC).", "ωB97M-V single point of a molecule in our DFT code, with a search for lower electronic states, 2 runs (13 atoms): 85 to 92 s each on 8 vCPUs (AMD EPYC).", "rev-vdW-DF2 single points on 3 structures in our DFT code, with a search for lower electronic states, 2 runs (169 atoms): 259 to 337 s each on 16 vCPUs (AMD EPYC).", "RPBE single points on 3 structures in our DFT code, with a search for lower electronic states, 2 runs (169 atoms): 195 to 238 s each on 16 vCPUs (AMD EPYC).", "HSE06-D3(BJ) single points on 3 structures in our DFT code, with a search for lower electronic states, 2 runs (169 atoms): 86 to 91 s each on one H200.", "ωB97M-V single points on 3 structures in our DFT code, with a search for lower electronic states, 2 runs (169 atoms): 126 to 139 s each on one H200.", "r²SCAN+rVV10 force constants by finite differences in our DFT code, 7 runs (49 to 169 atoms): 572 to 1,651 s each on 16 vCPUs (AMD EPYC).", "r²SCAN+rVV10 force constants by finite differences in our DFT code, 2 runs (13 atoms): 262 to 264 s each on 8 vCPUs (AMD EPYC)."]}